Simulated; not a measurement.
{"formula": "Sr2Pd3", "space_group": "Cmce", "property": "plasma frequency and Fermi velocity", "method": {"name": "r²SCAN", "program": "The DFT code and BoltzTraP2 26.3.1", "known_error": "In our tests on 28 metals, its plasma frequencies missed the measured ones by 13% in the median and were mostly too high, most of all in the magnets Fe and FeSn, at 1.7 and 2.6 times the measured."}, "notes": ["BoltzTraP2 interpolated the bands from 1065 irreducible k-points. The sums over the Fermi surface are at 300 K, without spin–orbit coupling. The plasma frequency is Drude's, unscreened. All electrons are taken to have one mean free path λ, which isn't calculated. Correlations that make electrons heavier are left out."], "values": {"plasma_frequency_eV": 2.95, "rms_fermi_velocity_1e5_m_per_s": 6.04, "resistivity_times_mean_free_path_1e-16_ohm_m2": 35.2, "lowest_plasma_frequency_eV": 2.59, "highest_plasma_frequency_eV": 3.31, "resistivity_times_mean_free_path_along_best_axis_1e-16_ohm_m2": 29.1, "resistivity_times_mean_free_path_along_worst_axis_1e-16_ohm_m2": 41.2}, "structure": {"cell": {"a": 5.589, "b": 10.085, "c": 8.31}, "sites": [["Sr", "8f", 0, 0.155, 0.4039], ["Pd", "4a", 0, 0, 0], ["Pd", "8e", 0.25, 0.4026, 0.25]], "relaxed_in": "r²SCAN", "starting_structure": "a calculated one, made by putting other elements into a structure from the Materials Project or the Crystallography Open Database and relaxing it with the learned potential PET-OMat"}, "ground_state": {"method": "r²SCAN", "program": "dft", "energy_above_hull_meV_per_atom": 0, "magnetic_order": "none"}, "notes_on_the_results": {"notes": ["The plasma frequency is 3.31 eV along a, 2.92 along c and 2.59 along b, with a root mean square of 2.95. On their own k-mesh, these sums have 0.21 states per eV and atom at the Fermi level.", "The resistivity times λ is 29.1 × 10⁻¹⁶ Ω m² along a, 37.7 along c and 41.2 along b, with a harmonic mean of 35.2."]}, "run_times": {"this_property": ["r²SCAN single point with band energies, 7 runs (10 atoms, 192 k-points): from 11 s (bands at 75 k-points) to 21 s (bands at 320 k-points) on 16 vCPUs (AMD EPYC), summing to 1.9 min.", "BoltzTraP2, band interpolation and Boltzmann transport, 4 runs (10 atoms, 4 bands): from 3 s (75 irreducible k-points) to 7 s (1,065 irreducible k-points) on 4 vCPUs (AMD EPYC), summing to 16 s.", "Together these used 32 vCPU-minutes."]}}